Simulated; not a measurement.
{"material": "Cmcm BaPd(010) on C2/m Sr₂Ru₃O₁₀(110)", "family": "joints between two conductors", "design": {"substrate": "Sr2Ru3O10", "film": "BaPd", "fit": 1}, "method": "One abrupt interface between two stoichiometric slabs in vacuum, at 0 K, with the film strained to the substrate. Indices are on the axes of each space group's standard setting. Each crystal was relaxed beforehand in r²SCAN+rVV10 in VASP. The learned potential PET-MAD ranked its faces and endings, and with D3 chose the arrangement, and but for magnetic metals and some other magnets set the film's thinning and inner displacements and each slab's far face, which DFT holds as they are. r²SCAN+rVV10 in our DFT code (PAW, 480 eV, dipole correction) relaxed up to 6 Å on each side of the interface, and the same atoms of each slab alone, for up to three pairs of endings. The values are those of the pair with the highest work of separation less the cost of its two cuts, which is the potential's less what the bare slabs gain in DFT.", "check_against_measurements": {"summary": "The works were compared with published values for 30 pairs. The 6 pairs of solid elements, whose values rest on estimated surface energies, were 0.27 J/m² off (root mean square), but the 24 of a metal on a carbide, nitride or boride, mostly measured as liquid drops and then raised by 28% (the median by which the solid metals' calculated surface energies exceed their liquids' measured surface tensions), were 1.3 J/m² too high on average, and their differences hardly beat predicting none (1.15 against 1.26 J/m²). The work functions of 41 faces, nearly all of elements, were 0.31 eV off, and 0.11 eV too low on average. Works between other compounds, and the distance, are unchecked. About a fifth of the library was added after this comparison: most of its magnets, ordered alloys and semimetals, every crystal of over 24 atoms, and those with Pr, Nd or a noble gas.", "properties": {"work of separation": {"bar": "missed, with an error in a change of 1.18 J/m², against a bar of 0.45 and 1.44 for predicting no change", "least_change_taken_as_resolved": "1.45 J/m²"}, "contact potential": {"bar": "missed, with an error in a change of 0.41 eV, against a bar of 0.30 and 0.82 for predicting no change", "least_change_taken_as_resolved": "0.45 eV"}}}, "warnings": ["Nothing tests how far the two crystals would react in time, or whether this interface could be grown. Other faces, endings or oxygen contents can give very different values."], "caution": "Some of these results are doubtful; see the notes after them.", "substrate": {"formula": "Sr2Ru3O10", "space_group": "C2/m", "lattice_lengths_A": [11.014, 5.528, 6.541], "face": "(110)", "cells_in_the_ending": 1, "outer_planes_before_relaxing": "O, Sr at 0.3 Å, RuO₂ at 0.7 Å, O₂ at 1.1 Å", "on_the_relaxed_bare_face": "each element's outermost atom lies at a depth of 0.0 Å for O, 1.2 Å for Ru and 1.6 Å for Sr", "bare_work_function_eV": 5.58}, "film": {"formula": "BaPd", "space_group": "Cmcm", "lattice_lengths_A": [4.395, 11.812, 4.611], "face": "(010)", "cells_in_the_ending": 1, "outer_planes_before_relaxing": "Ba, Pd at 0.8 Å, Pd at 2.5 Å", "on_the_relaxed_bare_face": "each element's outermost atom lies at a depth of 0.0 Å for Ba and 1.0 Å for Pd", "note": "The lattice lengths are the unstrained crystal's, and the bare levels the strained film's.", "bare_work_function_eV": 2.13}, "fit": "6 cells of BaPd(010) on 3 of Sr₂Ru₃O₁₀(110), with [10-2] along [1-1-2], in 118.1 Å² and 183 atoms; the film is strained by +0.3% and −3.2% in the plane and +2.3% along its normal", "values": {"work_of_separation_J_per_m2": 2.55, "shortest_distance_across_A": 2.12, "contact_potential_eV": -3.46}, "standard_errors": {}, "definitions": {"work_of_separation_J_per_m2": "The energy to part the interface into two relaxed slabs, with the film still strained.", "shortest_distance_across_A": "The shortest distance between an atom of the substrate and one of the film.", "contact_potential_eV": "The film's work function less the substrate's, on the bare faces that join."}, "search": ["the learned potential PET-MAD, with D3's dispersion, relaxed 32 placings, and has a work of separation of 2.63 J/m² for this one", "Sr₂Ru₃O₁₀ ends, before relaxing and in one cell of its face, in O, Sr at 0.3 Å, RuO₂ at 0.7 Å, O₂ at 1.1 Å", "BaPd ends, before relaxing and in one cell of its face, in Ba, Pd at 0.8 Å, Pd at 2.5 Å"], "other_endings": [], "bonding": "shortest distance across 2.12 Å (Pd–O, the film's atom first); contacts within 1.17 times their covalent radii and 0.7 Å of both atoms' shortest: Pd–O 3.4 per nm² at 2.12–2.24 Å, Ba–O 16.9 per nm² at 2.39–3.15 Å, Ba–Ru 0.8 per nm² at 3.18 Å", "structure": {"cell_A": [[7.57, 6.388, 0.0], [-10.915, 6.388, 0.0], [0.0, 0.0, 40.32]], "symbols": "O Sr O O Ru O O Ru O O Ru O O Sr O O Sr O O Ru O O Ru O O Ru O O Sr O O Sr O O Ru O O Ru O O Ru O O Sr O O Sr O O Ru O O Ru O O Ru O O Sr O O Sr O O Ru O O Ru O O Ru O O Sr O O Sr O O Ru O O Ru O O Ru O O Sr O O Sr O O Ru O O Ru O O Ru O O Sr O O Sr O O Ru O O Ru O O Ru O O Sr O O Sr O O Ru O O Ru O O Ru O O Sr O Ba Pd Pd Ba Ba Pd Pd Ba Ba Pd Pd Ba Ba Pd Pd Ba Ba Pd Pd Ba Ba Pd Pd Ba Ba Pd Pd Ba Ba Pd Pd Ba Ba Pd Pd Ba Ba Pd Pd Ba Ba Pd Pd Ba Ba Pd Pd Ba", "substrate_atoms": 135, "positions_from_the_learned_potential_A": [[-3.69, 8.18, 7.41], [-1.89, 10.3, 9.38], [-5.68, 3.88, 8.76], [1.19, 6.37, 8.83], [1.55, 8.26, 8.83], [-7.75, 5.79, 9.4], [-0.24, 8.6, 9.18], [-6.1, 5.32, 9.9], [-3.91, 8.28, 10.57], [-3.23, 11.34, 11.07], [0.33, 8.6, 11.21], [0.47, 10.46, 11.08], [-0.12, 6.8, 11.19], [-2.67, 6.56, 11.8], [-1.45, 8.91, 11.93], [0.76, 8.64, 13.04], [-5.7, 4.7, 13.37], [-0.62, 10.82, 13.71], [-1.29, 6.98, 13.79], [-1.0, 8.91, 13.84], [-10.03, 6.26, 14.12], [-2.85, 9.26, 14.29], [-8.44, 5.84, 14.97], [-0.29, 8.81, 15.64], [-6.85, 5.42, 15.82], [-2.14, 9.16, 16.09], [-1.85, 11.09, 16.14], [-2.52, 7.25, 16.23], [1.15, 6.98, 16.57], [-3.85, 9.47, 17.11], [-1.55, 9.02, 17.99], [-7.7, 4.71, 17.89], [-2.45, 11.08, 19.17], [-3.46, 7.44, 19.02], [-3.24, 9.36, 18.93], [0.31, 6.14, 18.72], [0.84, 9.5, 19.38], [-4.45, 6.22, 20.08], [-2.43, 9.14, 20.98], [-9.22, 6.07, 21.53], [1.56, 9.57, 21.09], [-5.82, 5.13, 21.06], [1.04, 7.63, 21.3], [-1.04, 7.57, 19.89], [1.22, 9.74, 23.01], [1.06, 1.8, 7.41], [2.87, 3.91, 9.38], [-4.27, 10.27, 8.76], [-4.97, 6.37, 8.83], [-4.61, 8.26, 8.83], [4.57, 5.79, 9.4], [-6.4, 8.6, 9.18], [6.22, 5.32, 9.9], [0.85, 1.89, 10.57], [1.52, 4.96, 11.07], [-5.84, 8.6, 11.21], [-5.69, 10.46, 11.08], [-6.28, 6.8, 11.19], [-8.83, 6.56, 11.8], [-7.61, 8.91, 11.93], [-5.4, 8.64, 13.04], [-4.29, 11.09, 13.37], [4.14, 4.43, 13.71], [-7.45, 6.98, 13.79], [-7.16, 8.91, 13.84], [2.3, 6.26, 14.12], [1.9, 2.88, 14.29], [3.89, 5.84, 14.97], [-6.45, 8.81, 15.64], [5.48, 5.42, 15.82], [2.62, 2.77, 16.09], [2.91, 4.7, 16.14], [-8.68, 7.25, 16.23], [-5.01, 6.98, 16.57], [0.95, 3.03, 17.1], [-7.7, 8.92, 18.01], [4.75, 4.48, 17.87], [2.38, 4.65, 19.09], [-9.66, 7.37, 19.06], [1.56, 2.9, 18.93], [-5.9, 6.37, 18.75], [-5.13, 9.64, 19.63], [-3.13, 12.54, 20.15], [2.24, 2.72, 20.95], [3.45, 6.12, 21.21], [-4.26, 9.44, 21.26], [-4.11, 11.42, 21.38], [-5.11, 7.65, 21.34], [-7.41, 7.16, 20.35], [-4.23, 9.5, 23.19], [2.47, 8.18, 7.41], [-3.3, 3.91, 9.38], [0.48, 3.88, 8.76], [7.35, 6.37, 8.83], [0.15, 1.87, 8.83], [-1.59, 5.79, 9.4], [-1.65, 2.21, 9.18], [0.06, 5.32, 9.9], [2.26, 8.28, 10.57], [-4.64, 4.96, 11.07], [-1.08, 2.21, 11.21], [-0.94, 4.07, 11.08], [6.04, 6.8, 11.19], [3.5, 6.56, 11.8], [-2.86, 2.52, 11.93], [-0.65, 2.25, 13.04], [0.47, 4.7, 13.37], [-2.02, 4.43, 13.71], [4.87, 6.98, 13.79], [-2.41, 2.52, 13.84], [-3.86, 6.26, 14.12], [-4.26, 2.88, 14.29], [-2.27, 5.84, 14.97], [-1.69, 2.42, 15.64], [-0.68, 5.42, 15.82], [-3.55, 2.77, 16.09], [-3.26, 4.7, 16.14], [3.64, 7.25, 16.23], [-0.26, 0.6, 16.57], [2.3, 9.47, 17.03], [-3.0, 2.64, 18.02], [-1.49, 4.61, 17.88], [-3.98, 4.7, 19.09], [2.6, 7.49, 18.97], [-4.75, 2.99, 18.86], [6.38, 6.2, 18.82], [-0.33, 3.27, 19.43], [1.78, 6.16, 20.02], [-4.17, 2.83, 21.09], [-2.93, 5.97, 21.39], [0.39, 3.22, 21.14], [0.76, 5.09, 21.21], [-0.44, 1.4, 21.17], [5.03, 7.68, 20.0], [0.43, 3.37, 23.09], [-2.5, 3.26, 32.91], [0.23, 1.66, 31.93], [5.62, 7.53, 30.36], [-0.34, 3.79, 29.52], [5.59, 7.44, 26.8], [-0.31, 3.81, 26.31], [-2.54, 3.3, 24.95], [-0.94, 5.77, 23.01], [-7.96, 6.45, 32.91], [-5.23, 4.86, 31.93], [0.17, 10.72, 30.36], [-5.79, 6.99, 29.52], [0.19, 10.69, 26.93], [-5.6, 7.08, 26.26], [-7.91, 6.46, 25.07], [3.89, 4.01, 22.33], [-3.62, 7.52, 32.91], [-0.89, 5.92, 31.93], [-3.06, 5.4, 30.36], [-1.45, 8.05, 29.52], [-3.05, 5.45, 26.91], [-1.51, 7.97, 26.22], [-3.66, 8.2, 24.72], [-1.51, 10.42, 22.94], [0.73, 8.58, 32.91], [3.46, 6.98, 31.93], [1.28, 6.46, 30.36], [2.89, 9.12, 29.52], [1.26, 6.44, 26.77], [2.79, 9.12, 26.25], [0.49, 8.71, 24.73], [-4.81, 5.58, 23.23], [1.84, 4.32, 32.91], [-6.35, 9.11, 31.93], [2.4, 2.2, 30.36], [4.01, 4.86, 29.52], [2.44, 2.32, 26.77], [3.9, 4.98, 25.88], [1.71, 4.23, 24.52], [2.98, 7.61, 23.13], [6.18, 5.39, 32.91], [-2.0, 10.18, 31.93], [-4.18, 9.65, 30.36], [-2.57, 12.31, 29.52], [-4.21, 9.65, 27.13], [-2.67, 12.16, 26.25], [-4.64, 11.03, 24.69], [0.26, 0.87, 23.39]], "relaxed_positions_A": [[-3.69, 8.18, 7.41], [-1.89, 10.3, 9.38], [-5.68, 3.88, 8.76], [1.19, 6.37, 8.83], [1.55, 8.26, 8.83], [-7.75, 5.79, 9.4], [-0.24, 8.6, 9.18], [-6.1, 5.32, 9.9], [-3.91, 8.28, 10.57], [-3.23, 11.34, 11.07], [0.33, 8.6, 11.21], [0.47, 10.46, 11.08], [-0.12, 6.8, 11.19], [-2.67, 6.56, 11.8], [-1.45, 8.91, 11.93], [0.76, 8.64, 13.04], [-5.7, 4.7, 13.37], [-0.62, 10.82, 13.71], [-1.29, 6.98, 13.79], [-1.0, 8.91, 13.84], [-10.03, 6.26, 14.12], [-2.85, 9.26, 14.29], [-8.44, 5.84, 14.97], [-0.29, 8.81, 15.64], [-6.85, 5.42, 15.82], [-2.14, 9.16, 16.09], [-1.85, 11.09, 16.14], [-2.52, 7.25, 16.23], [1.15, 6.98, 16.57], [-3.89, 9.48, 17.12], [-1.59, 9.1, 17.97], [-7.85, 4.94, 17.97], [-2.58, 11.13, 19.16], [-3.45, 7.47, 19.0], [-3.29, 9.4, 18.92], [0.26, 6.13, 18.74], [0.74, 9.58, 19.32], [-4.5, 6.24, 20.03], [-2.43, 9.2, 20.94], [-9.21, 6.17, 21.54], [1.47, 9.65, 21.03], [-5.86, 5.21, 21.04], [1.0, 7.7, 21.26], [-1.01, 7.68, 19.8], [1.02, 9.87, 22.9], [1.06, 1.8, 7.41], [2.87, 3.91, 9.38], [-4.27, 10.27, 8.76], [-4.97, 6.37, 8.83], [-4.61, 8.26, 8.83], [4.57, 5.79, 9.4], [-6.4, 8.6, 9.18], [6.22, 5.32, 9.9], [0.85, 1.89, 10.57], [1.52, 4.96, 11.07], [-5.84, 8.6, 11.21], [-5.69, 10.46, 11.08], [-6.28, 6.8, 11.19], [-8.83, 6.56, 11.8], [-7.61, 8.91, 11.93], [-5.4, 8.64, 13.04], [-4.29, 11.09, 13.37], [4.14, 4.43, 13.71], [-7.45, 6.98, 13.79], [-7.16, 8.91, 13.84], [2.3, 6.26, 14.12], [1.9, 2.88, 14.29], [3.89, 5.84, 14.97], [-6.45, 8.81, 15.64], [5.48, 5.42, 15.82], [2.62, 2.77, 16.09], [2.91, 4.7, 16.14], [-8.68, 7.25, 16.23], [-5.01, 6.98, 16.57], [0.91, 3.05, 17.13], [-7.75, 8.97, 17.98], [4.7, 4.57, 17.93], [2.37, 4.66, 19.14], [-9.6, 7.37, 19.11], [1.49, 2.94, 18.91], [-5.96, 6.52, 18.75], [-5.2, 9.67, 19.67], [-3.16, 12.58, 20.21], [2.17, 2.79, 21.03], [3.47, 6.21, 21.15], [-4.24, 9.42, 21.28], [-4.05, 11.41, 21.46], [-5.11, 7.66, 21.33], [-7.41, 7.3, 20.39], [-4.42, 9.49, 23.18], [2.47, 8.18, 7.41], [-3.3, 3.91, 9.38], [0.48, 3.88, 8.76], [7.35, 6.37, 8.83], [0.15, 1.87, 8.83], [-1.59, 5.79, 9.4], [-1.65, 2.21, 9.18], [0.06, 5.32, 9.9], [2.26, 8.28, 10.57], [-4.64, 4.96, 11.07], [-1.08, 2.21, 11.21], [-0.94, 4.07, 11.08], [6.04, 6.8, 11.19], [3.5, 6.56, 11.8], [-2.86, 2.52, 11.93], [-0.65, 2.25, 13.04], [0.47, 4.7, 13.37], [-2.02, 4.43, 13.71], [4.87, 6.98, 13.79], [-2.41, 2.52, 13.84], [-3.86, 6.26, 14.12], [-4.26, 2.88, 14.29], [-2.27, 5.84, 14.97], [-1.69, 2.42, 15.64], [-0.68, 5.42, 15.82], [-3.55, 2.77, 16.09], [-3.26, 4.7, 16.14], [3.64, 7.25, 16.23], [-0.26, 0.6, 16.57], [2.29, 9.46, 16.99], [-3.04, 2.67, 18.02], [-1.53, 4.66, 17.91], [-4.13, 4.76, 18.99], [2.52, 7.52, 18.94], [-4.83, 3.02, 18.82], [6.37, 6.32, 18.87], [-0.43, 3.28, 19.51], [1.74, 6.19, 20.05], [-4.27, 2.91, 20.99], [-3.01, 5.98, 21.31], [0.37, 3.24, 21.19], [0.82, 5.14, 21.33], [-0.5, 1.4, 21.25], [5.02, 7.82, 20.01], [-0.11, 3.5, 23.09], [-2.57, 3.27, 32.95], [0.16, 1.67, 31.98], [5.55, 7.53, 30.4], [-0.41, 3.8, 29.56], [5.45, 7.48, 26.79], [-0.41, 3.8, 26.42], [-2.42, 3.3, 24.69], [-1.04, 5.96, 22.94], [-8.03, 6.46, 32.95], [-5.3, 4.86, 31.98], [0.09, 10.73, 30.4], [-5.86, 6.99, 29.56], [0.13, 10.64, 26.97], [-5.59, 7.04, 26.21], [-7.95, 6.47, 25.21], [3.92, 4.15, 22.27], [-3.69, 7.53, 32.95], [-0.96, 5.93, 31.98], [-3.13, 5.4, 30.4], [-1.52, 8.06, 29.56], [-3.09, 5.39, 26.91], [-1.53, 7.95, 26.2], [-3.62, 8.24, 24.69], [-1.63, 10.56, 22.94], [0.65, 8.59, 32.95], [3.38, 6.99, 31.98], [1.21, 6.47, 30.4], [2.82, 9.12, 29.56], [1.21, 6.44, 26.75], [2.83, 9.19, 26.0], [0.38, 8.76, 24.66], [-4.86, 5.63, 23.22], [1.77, 4.33, 32.95], [-6.42, 9.12, 31.98], [2.32, 2.21, 30.4], [3.94, 4.87, 29.56], [2.36, 2.38, 26.84], [3.79, 4.96, 25.67], [1.48, 4.27, 24.45], [2.86, 7.65, 23.07], [6.11, 5.4, 32.95], [-2.07, 10.19, 31.98], [-4.25, 9.66, 30.4], [-2.64, 12.32, 29.56], [-4.32, 9.66, 27.09], [-2.73, 12.24, 26.29], [-4.63, 11.14, 24.68], [0.3, 1.01, 23.47]], "largest_force_eV_per_A": 0.107}, "notes_on_the_results": {"warnings": ["The joined cell has rearranged, moving an atom of O in Sr₂Ru₃O₁₀ by 2.4 Å and an atom of Ba in BaPd by 2.0 Å, and another search could end elsewhere.", "The crystals have begun to react or mix, and the values include that. These atoms have lost at least half of their shortest bonds to their own crystal, and are bonded to the other: 1 Ba of BaPd (from Pd to O).", "Alone, the slab of Sr₂Ru₃O₁₀ has rearranged, moving an atom of Sr by 1.3 Å, much as in the joined cell. Its bare levels are that slab's, and the work is measured against it.", "In the joined cell, through much of the slab of Sr₂Ru₃O₁₀, some distances between neighbours have changed by about 0.4 Å beyond any strain, so it may no longer have the structure that is named.", "In the joined cell, through much of the slab of BaPd, some distances between neighbours have changed by about 0.5 Å beyond any strain, so it may no longer have the structure that is named."]}, "run_times": ["structure search with the learned potential PET-MAD and D3 (183 atoms): 819 s on 16 vCPUs (AMD EPYC).", "r²SCAN+rVV10 relaxation of a slab in our DFT code, 2 runs (135 to 183 atoms): 605 to 1,516 s each on 16 vCPUs (AMD EPYC).", "r²SCAN+rVV10 single point of a slab in our DFT code (183 atoms): 416 s on 60 vCPUs (Intel Xeon).", "r²SCAN+rVV10 single point of a slab in our DFT code (135 atoms): 219 s on 16 vCPUs (AMD EPYC).", "r²SCAN+rVV10 relaxation of a slab in our DFT code (48 atoms): 61 s on 16 vCPUs (AMD EPYC).", "r²SCAN+rVV10 single point of a slab in our DFT code (48 atoms): 243 s on 16 vCPUs (AMD EPYC)."]}